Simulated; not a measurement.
{"formula": "La3Fe2O10", "space_group": "C2/m", "property": "magnetic moments under pressure", "method": {"name": "r²SCAN+U (U = 2.5 eV on Fe), from cells of slightly less and more volume with the shape and atoms relaxed, at 0 K", "program": "dft", "known_error": "In our tests of r²SCAN on three strongly magnetic metals, the net moment's fall with pressure was within 12% of the measured one in two of them, but three times too small in YFe₂, and in 29 crystals whose d ln m/d ln V was 1 or more, another meta-GGA found no magnetic order in half, and typically differed by a factor of two in the rest."}, "notes": ["The remaining notes are on the crystal's structure and ground state.", "r²SCAN+U can choose the wrong magnetic order, or give one to a crystal that really has none."], "caution": "The crystal's structure or ground state is in some doubt; see the notes after the results.", "structure": {"cell": {"a": 7.715, "b": 7.734, "c": 7.117, "beta": 114.9}, "sites": [["La", "2a", 0, 0, 0], ["La", "4h", 0, 0.2504, 0.5], ["Fe", "4i", 0.3525, 0, 0.8027], ["O", "4i", 0.0954, 0, 0.7213], ["O", "4i", 0.3212, 0, 0.5332], ["O", "4i", 0.3796, 0, 0.0768], ["O", "8j", 0.1505, 0.2623, 0.224]], "relaxed_in": "r²SCAN+U (U = 2.5 eV on Fe)", "starting_structure": "a guess, made by putting other elements into another crystal's structure, and relaxing or resizing it with learned potentials"}, "values": {"log_moment_slope_with_log_volume": 0.28, "hydrostatic_bulk_modulus_GPa": 122}, "ground_state": {"method": "r²SCAN+U", "program": "dft", "energy_above_hull_meV_per_atom": 134, "magnetic_order": "ferromagnetic"}, "notes_on_the_results": {"notes": ["With 2% less and more volume (steps of 0.02 in ln V), and the shape and atoms relaxed, in the same magnetic order, the pressure changes by +2.53 and −2.34 GPa, which is a bulk modulus of 122 GPa. Each 1% of volume changes a by 0.26%, b by 0.17% and c by 0.55%, and the angles too.", "The integral of the spin density's size, which is 0.52 μB per atom, changes by −0.55% when squeezed and by +0.57% when stretched, so d ln m/d ln V is 0.28. The net moment doesn't change.", "The remaining notes are on the crystal's structure and ground state.", "The crystal comes out as a metal with its U, which suits insulators: a U favours moments, and an order of charges or orbitals that would open a gap can be missed."]}, "run_times": {"this_property": ["r²SCAN+U relaxation in a fixed cell, 9 runs (15 atoms, 484 k-points, spin-polarised): from 43 s (2 steps) to 1.9 min (6 steps) on 16 vCPUs (AMD EPYC), summing to 10 min."]}}